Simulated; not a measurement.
{"formula": "CsLaSnI6", "space_group": "P312", "property": "lattice thermal conductivity", "of": {"temperature_K": 300}, "method": {"name": "harmonic phonons by finite displacements in r²SCAN+rVV10", "program": "Our DFT code for the forces and phonopy 4.13 for the interpolation, with our own scripts for the force constants and sums", "known_error": "In our tests of r²SCAN, 11 of 136 crystals with a measured structure had an imaginary mode, and in 7 crystals whose lowest mode was at 20i to 73i cm⁻¹, VASP's lay within 9 cm⁻¹ of it."}, "notes": ["The values leave out spin–orbit coupling.", "The remaining notes are on the crystal's structure and ground state.", "The gap of a halide in r²SCAN+rVV10 is typically 25 to 35% too narrow, by our tests.", "With spin–orbit coupling a gap in r²SCAN+rVV10 is usually too narrow, so it needn't be nearer the real one than the gap without."], "caution": "Some of these results are doubtful; see the notes after them.", "values": {"conductivity_W_per_m_K": null}, "structure": {"cell": {"a": 8.246, "c": 7.785}, "sites": [["Cs", "1a", 0, 0, 0], ["La", "1d", "1/3", "2/3", 0.5], ["Sn", "1f", "2/3", "1/3", 0.5], ["I", "6l", -0.0007, 0.3846, 0.2604]], "relaxed_in": "r²SCAN+rVV10", "starting_structure": "a calculated one from the Alexandria database"}, "ground_state": {"method": "r²SCAN+rVV10", "program": "our DFT code", "energy_above_hull_meV_per_atom": 66, "magnetic_order": "none"}, "notes_on_the_results": {"notes": ["No conductivity was calculated, since the Boltzmann equation needs every phonon to be real.", "There are imaginary modes at 3 of the 4 wavevectors that were calculated. The lowest calculated mode is 11i cm⁻¹ at Γ. It has 74% of its kinetic energy on I and 25% on Cs. Cs moves furthest. So the crystal would probably distort at 0 K, unless zero-point motion prevents it. Heat can make such a structure stable, which harmonic phonons can't show."]}, "run_times": {"this_property": ["Our DFT code, r²SCAN+rVV10 single point, 13 runs (9 atoms, 48 k-points): 34 to 44 s each on 4 vCPUs (Intel Xeon), summing to 9.0 min.", "Our DFT code, r²SCAN+rVV10 single point, 34 runs (18 atoms, 24 k-points): 13 to 57 s each on 16 vCPUs, summing to 17 min.", "Our DFT code, r²SCAN DFPT permittivity and Born charges with their ground state (9 atoms, 4×4×4 k-mesh, further k-points of its own for the field's response): 20 s on 16 vCPUs (Intel Xeon).", "phonopy, phonon spectrum and thermal properties from given force constants (9 atoms): 2 s on 4 vCPUs (AMD EPYC).", "phonopy, phonon density of states from given force constants (9 atoms): 2 s on 4 vCPUs (AMD EPYC).", "Together these used 5.3 vCPU-hours."]}}